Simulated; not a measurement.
{"formula": "CsPbScI6", "space_group": "P312", "property": "band gap", "method": {"name": "HSE06, without phonons or spin–orbit coupling, but for the values that name the coupling", "program": "dft", "known_error": "In our tests on ten halides of Tl or Pb, HSE06 without spin–orbit coupling missed the measured gap by 0.3 eV on average, either way."}, "notes": ["HSE06's band edges were sought on its k-mesh, at points where the ground state's bands lie at or near their edges, and where its own levels pointed to a narrower gap. So a place that symmetry doesn't fix is usually taken from those bands, and is only rough.", "The change that spin–orbit coupling makes to the gap is from HSE06 made self-consistent with it.", "In our tests on five halides of Tl or Pb, HSE06's gap with the coupling was 0.4 to 1.0 eV narrower than the measured one.", "Coordinates of k are in the reciprocal axes of the conventional cell."], "values": {"band_gap_eV": 3.42, "gap_type": "indirect", "valence_top_at": "near k = (0.33, 0.33, 0.33)", "conduction_bottom_at": "K", "least_direct_gap_eV": 3.47, "least_direct_gap_at": "near k = (0.33, 0.33, 0.33)", "band_gap_with_spin_orbit_eV": 2.95, "gap_type_with_spin_orbit": "direct, or nearly so", "least_direct_gap_with_spin_orbit_eV": 2.95}, "structure": {"cell": {"a": 7.948, "c": 8.059}, "sites": [["Cs", "1a", 0, 0, 0], ["Pb", "1d", "1/3", "2/3", 0.5], ["Sc", "1f", "2/3", "1/3", 0.5], ["I", "6l", 0.3859, 0.0295, 0.714]], "relaxed_in": "r²SCAN+rVV10", "starting_structure": "a calculated one from the Alexandria database"}, "ground_state": {"method": "r²SCAN+rVV10", "program": "dft", "energy_above_hull_meV_per_atom": 62, "band_gap_eV": 2.69, "band_gap_with_spin_orbit_eV": 2.38, "magnetic_order": "none"}, "notes_on_the_results": {"notes": ["At their nearest, the two edges' k-points lie 0.26 Å⁻¹ apart."]}, "run_times": {"this_property": ["HSE06 single point with band energies, 2 runs (9 atoms): 39 s (12 k-points, bands at 3 k-points) and 56 s (3×3×3 k-mesh, bands at 5 k-points) on 16 vCPUs (Intel Xeon).", "HSE06+SOC single point with band energies (9 atoms, 12 k-points, bands at 3 k-points): 3.3 min on 32 vCPUs (Intel Xeon).", "Together these used 2.2 vCPU-hours."]}}